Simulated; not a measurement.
{"formula": "Li2AlF5", "space_group": "Cmcm", "property": "lattice thermal conductivity", "of": {"temperature_K": 300}, "method": {"name": "harmonic phonons by finite displacements in r²SCAN", "program": "Our DFT code for the forces and phonopy 4.13 for the interpolation, with our own scripts for the force constants and sums", "known_error": "In our tests of r²SCAN, 11 of 136 crystals with a measured structure had an imaginary mode, and in 7 crystals whose lowest mode was at 20i to 73i cm⁻¹, VASP's lay within 9 cm⁻¹ of it."}, "notes": ["The remaining notes are on the crystal's structure and ground state.", "The gap of a halide in r²SCAN is typically 25 to 35% too narrow, by our tests."], "caution": "Some of these results are doubtful; see the notes after them.", "structure": {"cell": {"a": 3.602, "b": 9.882, "c": 9.649}, "sites": [["Li", "8f", 0, 0.1214, 0.0661], ["Al", "4c", 0, 0.8132, 0.25], ["F", "4c", 0, 0.2984, 0.25], ["F", "8f", 0, 0.0606, 0.6195], ["F", "8f", 0, 0.3133, 0.6129]], "relaxed_in": "r²SCAN", "starting_structure": "a calculated one from the Alexandria database"}, "values": {"conductivity_W_per_m_K": null}, "ground_state": {"method": "r²SCAN", "program": "our DFT code", "energy_above_hull_meV_per_atom": 19, "magnetic_order": "none"}, "notes_on_the_results": {"notes": ["No conductivity was calculated, since the Boltzmann equation needs every phonon to be real.", "There are imaginary modes at 2 of the 6 wavevectors that were calculated. The lowest calculated mode is 35i cm⁻¹ at Γ. It has 87% of its kinetic energy on F and 13% on Li. F moves furthest. So the crystal would distort at 0 K, unless zero-point motion prevents it. Heat can make such a structure stable, which harmonic phonons can't show."]}, "run_times": {"this_property": ["Our DFT code, r²SCAN single point, 17 runs (16 atoms, 64 k-points): 21 to 39 s each on 4 vCPUs (Intel Xeon), summing to 8.0 min.", "Our DFT code, r²SCAN single point, 49 runs (32 atoms, 32 k-points): 6 to 18 s each on 16 vCPUs, summing to 8.1 min.", "Our DFT code, r²SCAN DFPT permittivity and Born charges with their ground state (16 atoms, 80 k-points, further k-points of its own for the field's response): 9 s on 16 vCPUs (AMD EPYC).", "phonopy, phonon spectrum and thermal properties from given force constants (16 atoms): 12 s on 4 vCPUs (Intel Xeon).", "phonopy, phonon density of states from given force constants (16 atoms): 5 s on 4 vCPUs (Intel Xeon).", "Together these used 2.7 vCPU-hours."]}}